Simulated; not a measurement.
{"formula": "NaCaMoF6", "space_group": "P-31c", "property": "refractive index and optical absorption", "method": {"name": "r²SCAN+U by independent particles, moved to HSE06's gap, without excitons, local fields, phonons or spin–orbit coupling", "program": "dft", "known_error": "We have no test on magnets, and in our tests on 54 other crystals with direct gaps over 1.2 eV, it missed the refractive index measured below the gap by 3% on average."}, "notes": ["In a magnet one shift for all transitions is crude, and those within an ion's own shell, which colour many such crystals, are missing.", "The onsets share the error of HSE06's gap. In our one test on a magnet of a 4d or 5d metal HSE06's gap was about 2 eV wider than the measured one, and in 44 magnetic insulators of 3d metals it missed by 0.7 eV on average.", "The remaining notes are on the crystal's structure and ground state.", "The gap in r²SCAN+U may be too narrow, but a U on Mo or W can also open a gap in a crystal that is really a metal.", "r²SCAN+U can choose the wrong magnetic order, or give one to a crystal that really has none."], "caution": "Some of these results are doubtful; see the notes after them.", "values": {"refractive_index_at_long_wavelengths": 1.51, "electronic_permittivity": 2.28, "refractive_index_at_589_nm": 1.52, "refractive_index_at_589_nm_by_polarisation": {"across c": 1.54, "along c": 1.49}, "birefringence_at_long_wavelengths": 0.04, "birefringence_at_589_nm": 0.042, "abbe_number": 60, "onset_of_direct_absorption_at_1_per_μm_eV": 6.71, "onset_above_band_gap_eV": 2.14, "onset_of_direct_absorption_at_10_per_μm_eV": 7.9, "direct_absorption_at_589_nm_per_μm": 0, "efficiency_of_an_ideal_solar_cell_0.5_μm_thick_by_direct_absorption_percent": 0.0}, "structure": {"cell": {"a": 5.796, "c": 8.968}, "sites": [["Na", "2b", 0, 0, 0], ["Ca", "2c", "1/3", "2/3", 0.25], ["Mo", "2d", "2/3", "1/3", 0.25], ["F", "12i", 0.0248, 0.361, 0.632]], "relaxed_in": "r²SCAN+U (U = 2.7 eV on Mo)", "starting_structure": "a calculated one from the Alexandria database"}, "ground_state": {"method": "r²SCAN+U", "program": "dft", "energy_above_hull_meV_per_atom": 49, "magnetic_order": "antiferromagnetic", "kind_of_order_is_decided_in_this_method": false}, "notes_on_the_results": {"notes": ["Every transition is moved down by 0.23 eV, which makes the least direct gap 4.57 eV, as in HSE06. That is also its band gap.", "The transition across r²SCAN+U's least direct gap, at Γ, is forbidden or nearly so: its Kane energy 2|p|²/m is under 0.01 eV. The first transition at that point whose mean Kane energy is 1 eV or more lies 2.90 eV higher.", "Direct absorption that is under 1 per μm, but can still matter in a thick piece, begins at the least direct gap of 4.57 eV.", "Some polarisation reaches 1 per μm at 6.23 eV, but from 6.37 to 6.63 eV none does, and only at 6.74 eV do they all. By axis, it is first reached at 6.74 eV across c and 6.23 eV along c. In between, the strongest absorption falls back to 0.52 per μm, at 6.52 eV.", "Up to 12 eV, the mean ε₂, smoothed by 0.1 eV, has peaks of 0.23 at 7.1 eV, 2.9 at 8.8 eV, 2.8 at 9.6 eV and 2.7 at 10.4 eV.", "A weaker band lies below the main absorption, and the onset at 1 per μm may be either's.", "The remaining notes are on the crystal's structure and ground state.", "The magnetic order is undecided, since the lowest states are too close to rank with confidence.", "The gap depends on the order: in r²SCAN+U and on the same k-points, another state, with a net moment of 3.0 μB per formula unit, has a gap that is 0.07 eV narrower."]}, "run_times": {"this_property": ["HSE06 single point, 2 runs (18 atoms, 24 k-points, spin-polarised): 46 to 71 s each on 16 vCPUs (Intel Xeon).", "PBEsol+U single point (18 atoms, 12 k-points, spin-polarised): 11 s on 4 vCPUs (Intel Xeon).", "r²SCAN+U single point with independent-particle optics (18 atoms, 245 k-points, 151 bands, k·p interpolation between the k-points, spin-polarised): 2.0 min on 16 vCPUs (Intel Xeon).", "r²SCAN+U single point with independent-particle optics (18 atoms, 245 k-points, 1 k-point for the optics, 55 empty bands, spin-polarised): 65 s on 16 vCPUs (Intel Xeon).", "Together these used 81 vCPU-minutes."]}}